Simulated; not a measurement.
{"formula": "Na2MnP2O7", "space_group": "P1", "property": "orbital make-up of the electronic states", "method": {"name": "r²SCAN+U (U = 1.7 eV on Mn), with Löwdin's projections of the states", "program": "our DFT code", "known_error": "In our tests on eleven compounds of Cr to Ni, VASP's U, which acts on other orbitals than our DFT code's, gave the d states 1 to 9 points more of the valence edge, in one made the lowest empty state another band's, and moved the d states' centre up by up to 0.4 eV and the anion's p down by up to 0.6 in the five where those were compared, while another choice of orbitals often changes a share by 10 to 60% of itself."}, "notes": ["Our DFT code projects the states on free atoms' orbitals, made orthogonal by Löwdin's method, and our own script averages over energy, so counts and shares are approximate.", "A shell's centre is the mean energy of the middle 80% of its filled states, over all its element's atoms, and its marks are the means around their 10% and 90% points. Its count includes its share of the bonds, so a formally empty shell has one too.", "What a shell has below the lowest energy that is counted, as in the 2s bands of N, O and F, is left out, so its count can be short.", "Energies are from the valence-band top, and states are counted down to −12 eV. A shell may have gaps between its marks, so its centre is a mean and needn't be a level. Weight in a distant band can pull a mark far out, and the centre too.", "The U lowers the filled states of the shell that it acts on and raises the empty ones, so these figures depend on its size.", "The shares of the highest filled and the lowest empty state are means over any states that are degenerate with them. Those within 0.3 eV can differ, since a flatter band nearby can outweigh that state.", "The remaining notes are on the crystal's structure and ground state.", "In our tests on oxides of divalent Mn or Ni, the gap in r²SCAN with a U was mostly too narrow, by up to 1.8 eV.", "r²SCAN+U can choose the wrong magnetic order, or give one to a crystal that really has none."], "caution": "Some of these results are doubtful; see the notes after them.", "structure": {"cell": {"a": 6.662, "b": 9.561, "c": 11.008, "alpha": 64.92, "beta": 86.01, "gamma": 73.06}, "sites": [["Na", "1a", 0, 0, 0], ["Na", "1a", -0.0437, 0.6092, 0.3264], ["Na", "1a", 0.2207, 0.3972, 0.6029], ["Na", "1a", 0.336, 0.6526, 0.833], ["Na", "1a", 0.4415, 0.987, 0.9078], ["Na", "1a", 0.5581, 0.6917, 0.482], ["Na", "1a", 0.6293, 0.3131, 0.4396], ["Na", "1a", 0.7457, 0.357, 0.0553], ["Mn", "1a", 0.242, 1.001, 0.2289], ["Mn", "1a", 0.3131, 0.3926, 0.1841], ["Mn", "1a", 0.8636, 0.6016, 0.7505], ["Mn", "1a", 0.9451, 0.996, 0.7039], ["P", "1a", 0.0168, 0.7961, 0.5051], ["P", "1a", 0.1692, 0.1989, 0.4287], ["P", "1a", 0.2983, 0.3055, 0.9202], ["P", "1a", 0.4659, 0.944, 0.6553], ["P", "1a", 0.5132, 0.6813, 0.1667], ["P", "1a", 0.6702, 0.3147, 0.7591], ["P", "1a", 0.7175, 0.0455, 0.2805], ["P", "1a", 0.8936, 0.6828, 0.0121], ["O", "1a", 0.0396, 0.7892, 0.6456], ["O", "1a", 0.031, 0.5759, 0.1403], ["O", "1a", 0.1531, 0.2019, 0.2895], ["O", "1a", 0.1616, 0.4286, 0.7945], ["O", "1a", 0.2063, 0.8123, 0.4226], ["O", "1a", 0.2158, 0.1644, 0.0062], ["O", "1a", 0.2346, 0.3465, 0.4142], ["O", "1a", 0.2874, 0.9444, 0.7507], ["O", "1a", 0.3201, 0.8257, 0.1395], ["O", "1a", 0.3639, 0.0425, 0.5043], ["O", "1a", 0.3645, 0.3859, -0.0032], ["O", "1a", 0.4829, 0.5636, 0.1159], ["O", "1a", 0.5104, 0.2219, 0.8634], ["O", "1a", 0.5639, 0.3996, 0.6193], ["O", "1a", 0.5688, 0.7747, 0.6653], ["O", "1a", 0.57, 0.9535, 0.2755], ["O", "1a", 0.6139, 0.0279, 0.675], ["O", "1a", 0.6113, 0.2164, 0.266], ["O", "1a", 0.6164, 0.6002, 0.3071], ["O", "1a", 0.6767, 0.7697, 0.0613], ["O", "1a", 0.6968, 0.4298, 0.8145], ["O", "1a", 0.826, 0.9551, 0.4318], ["O", "1a", 0.8422, 0.5877, 0.9444], ["O", "1a", 0.868, 0.1771, 0.7803], ["O", "1a", 0.895, 0.0427, 0.185], ["O", "1a", 0.9463, 0.6502, 0.5199], ["O", "1a", 0.9738, 0.8208, 0.9159], ["O", "1a", 0.979, 0.1798, 0.5096]], "relaxed_in": "r²SCAN+U (U = 1.7 eV on Mn)", "starting_structure": "a calculated one from the Materials Project"}, "values": {"filled_shells": {"Mn 3d": {"electrons_per_atom": 5.2, "centre_eV": -2.12, "lower_mark_eV": -5.0, "upper_mark_eV": -0.3}, "P 3p": {"electrons_per_atom": 1.1, "centre_eV": -6.47, "lower_mark_eV": -9.8, "upper_mark_eV": -3.7}, "O 2p": {"electrons_per_atom": 5.1, "centre_eV": -4.19, "lower_mark_eV": -7.6, "upper_mark_eV": -2.0}}, "shares_within_0.3_eV_of_the_valence_band_top_percent": {"Mn 3d": 59, "O 2p": 35, "P 3p": 1, "the rest": 5}, "shares_within_0.3_eV_of_the_conduction_band_bottom_percent": {"O 2p": 3, "Mn 3d": 1, "the rest": 96}, "shares_of_the_highest_filled_state_percent": {"Mn 3d": 59, "O 2p": 34, "P 3p": 1, "the rest": 5}, "shares_of_the_lowest_empty_state_percent": {"Mn 3d": 1, "O 2p": 1, "the rest": 98}}, "ground_state": {"method": "r²SCAN+U", "program": "our DFT code", "energy_above_hull_meV_per_atom": 2, "magnetic_order": "ferrimagnetic"}, "notes_on_the_results": {"notes": ["The rest of the states lies in shells that aren't named, such as most elements' outer s, or in no orbital, as between the atoms. At the conduction-band bottom it is so large that the named shells are a poor description. Most metals' empty p shells aren't projected on, so their neighbours' counts and shares take in part of that weight.", "The remaining notes are on the crystal's structure and ground state.", "The crystal's relaxation moved far from the starting structure.", "Its opposed Mn moments are equal, as in an antiferromagnet, and it counts as ferrimagnetic only because no symmetry relates their sites."]}, "run_times": {"this_property": ["Our DFT code, r²SCAN+U single point with density of states (48 atoms, 36 k-points, 378-point k-mesh for the density of states, spin-polarised): 16 min on 16 vCPUs (AMD EPYC)."]}}